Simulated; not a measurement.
{"material": "amorphous Sn₇₇W₁₄Ge₉ oxide", "family": "amorphous oxide semiconductors", "design": {"base": "Sn", "second": "Ge", "second_percent": 9, "third": "W", "third_percent": 14, "fourth": null, "fourth_percent": 0}, "nominal_atomic_percent": {"Ge": 2.87, "O": 68.15, "Sn": 24.52, "W": 4.46}, "method": "The learned potential PET-MAD-S 1.6 cooled 6 melts of about 100 atoms (starting temperature 3300 to 3700 K) at 73 to 81 K/ps, with its pressure corrected to DFT's, to 45% of their starting temperature, and then to 300 K in a few ps. r²SCAN+rVV10 then relaxed each glass's atoms and volume at 0 K. Springs kept the hot anions from pairing. So fast a quench leaves more disorder than a real glass has, and the composition may really crystallise or unmix. VASP then calculated the cells in r²SCAN+rVV10 at one k-point, without spin. A cell counts as relaxed if no force is over 0.15 eV/Å. A learned potential proposes how the ions follow a strain or a field, and directions in which it slides are pinned. That can leave one cell's modulus a fifth too high. The moduli are Voigt's averages, an upper bound. Neighbours are counted within 1.32 times the cation's usual distance to its three nearest anions, and their means are over the cations. The mean bond length averages each kind of bond's median. The formation energy is from the elements' crystals and molecules, whose runs had their own cutoff and k-meshes, with no correction. The electrons' responses are plain r²SCAN's. ε∞ is from our DFT code, by perturbation theory on a 3×3×3 mesh, with the cells as VASP had relaxed them. The ions' part of κ is VASP's, with Born charges from a finite field at one k-point. The spectrum is VASP's, of independent electrons on a 3×3×3 mesh, with the empty bands raised by HSE06's shift. Tauc's line is fitted where α is 30,000 to 200,000 per cm, and no gap is given where it ends well below the cells' lowest transitions. The index is at 633 nm, from our DFT code's ε∞, with that spectrum's dispersion.", "check_against_measurements": {"summary": "Against measurements on dense films and bulk glasses of oxides and oxynitrides, this method's mean error, and its root-mean-square error in a change, were: density 1% low and 5% (45 cases); Young's modulus 18% low and 21% (29 cases); index 1% high and 3% (34 cases); dielectric constant κ 3% low and 37% (76 cases); Tauc gap 13% low and 23% (31 cases, and 1 with no value). Over amorphous materials of all sorts, they were 1% high and 2% for 50 bond lengths, and 1% high and 13% for 53 coordination numbers. No formation energy or thermal conductivity was compared. Those cases had ε∞ from VASP's finite field at one k-point, so the index and κ with our DFT code's ε∞ haven't been compared with measurements.", "properties": {"density": {"bar": "met", "least_change_taken_as_resolved": "12%"}, "Young's modulus": {"bar": "missed, with an error in a change of 21% (23% among films), against a bar of 11% and 64% for predicting no change", "least_change_taken_as_resolved": "26%"}, "refractive index": {"bar": "missed, with an error in a change of 4.1% among films, against a bar of 3.5% and 19% for predicting no change", "least_change_taken_as_resolved": "7%"}, "dielectric constant κ": {"bar": "missed, with an error in a change of 37% (45% among films), against a bar of 15% and 90% for predicting no change", "least_change_taken_as_resolved": "57%"}, "mean bond length": {"bar": "missed, with an error in a change of 2.7% among films, against a bar of 2% and 22% for predicting no change", "least_change_taken_as_resolved": "4%"}, "mean coordination number": {"bar": "missed, with an error in a change of 13% (15% among films), against a bar of 10% and 69% for predicting no change", "least_change_taken_as_resolved": "17%"}}}, "density_g_per_cm3": {"mean": 6.363, "standard_error": 0.079, "cells": 6}, "youngs_modulus_gpa": {"mean": 103.0, "standard_error": 5.481, "cells": 6}, "refractive_index": {"mean": 2.066, "standard_error": 0.018, "cells": 4}, "static_dielectric_constant": {"mean": 13.954, "standard_error": 0.681, "cells": 4}, "tauc_gap_ev": {"mean": 3.014, "standard_error": 0.03, "cells": 4}, "mean_coordination": {"mean": 5.674, "standard_error": 0.059, "cells": 6}, "mean_bond_length_angstrom": {"mean": 2.019, "standard_error": 0.005, "cells": 6}, "formation_energy_ev_per_atom": {"mean": -1.797, "standard_error": 0.007, "cells": 6}, "reuss_lower_bound_on_youngs_modulus_gpa": 92.573, "neighbours": {"Ge": {"O": {"number": 4.647, "median_distance_angstrom": 1.809}}, "O": {"Ge": {"number": 0.194, "median_distance_angstrom": 1.809}, "Sn": {"number": 2.101, "median_distance_angstrom": 2.068}, "W": {"number": 0.354, "median_distance_angstrom": 1.843}}, "Sn": {"O": {"number": 5.856, "median_distance_angstrom": 2.068}}, "W": {"O": {"number": 5.333, "median_distance_angstrom": 1.843}}}, "spectrum": {"note": "Near and below the gap it includes the defect states that so fast a quench leaves.", "photon_energy_ev": [2.0, 2.5, 3.0, 3.5, 4.0, 4.5, 5.0, 5.5, 6.0], "epsilon_2": [0.0, 0.004, 0.046, 0.239, 0.557, 0.976, 1.495, 2.157, 2.69]}, "notes_on_the_results": {"remarks": ["HSE06's highest filled and lowest empty levels at Γ, which may be a defect's, lie 2.85, 2.51, 2.57, 2.65 eV apart in the cells. It puts the six levels on each side of the gap 1.11 eV further apart, on average, than r²SCAN does.", "Tauc's line is fitted to the cells' mean r²SCAN spectrum of independent electrons, raised by that much, where α is 30,000 to 200,000 cm⁻¹. α first reaches 10,000 cm⁻¹ at 3.30 eV and 100,000 cm⁻¹ at 4.55 eV.", "The cells' own indices are 2.035, 2.117, 2.048, 2.063, and those cells' mean density is 6.313 g/cm³."]}, "run_times": ["r²SCAN response to a field in our DFT code, 4 runs (98 to 101 atoms): 30 to 33 s each on one H100."]}